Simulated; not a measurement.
{"series": "GaN with 12 X on cation sites and 6 Nb on cation sites, in a cell of 48 formula units, stress-free", "what_changes": "the element X", "about": "These values are gathered from the members' own records, and the series may have further members that aren't given here. A pair of members is compared in the methods that have both. The methods disagree on it if two put it in opposite orders, each by more than any stated margin, and it's otherwise too close to tell if one is within that margin. Signs are counted likewise. A percentage is null where the mean size is within the margin. Agreement between methods doesn't show that they're right.", "quantities": [{"quantity": "the rock salt phase's energy over the wurtzite phase's, in meV per formula unit", "methods_and_checks": ["DFT, from structures that the learned potential PET-MAD proposed. Each semilocal functional has its own relaxations, and any other method is a single point on those of r²SCAN+rVV10. Rock salt's cations are always quasi-random. The nearest checks against measurements follow, for r²SCAN+rVV10. The dopant's share past which rock salt is lower than wurtzite, against where it first appears in films: 33% off on 4 values (mark 25%). This missed our marks. It's 49% against 35 to 40% in AlScN, 37% against 58% in ZnMgO, and 19% against 30% in AlCrN."], "members": [{"member": "Mg", "r²SCAN+rVV10": 386.8, "r²SCAN": 439.8, "PBEsol": 356.7, "LDA": 349.3, "HSE06": 441.6}, {"member": "Ca", "note": "Its own record lists a doubt. In r²SCAN, the rock salt phase distorted past our own limit of 0.40 Å rms.", "r²SCAN+rVV10": 274.3, "PBEsol": 256.3, "LDA": 245.8, "HSE06": 329.1}, {"member": "Zn", "r²SCAN+rVV10": 582.3, "r²SCAN": 636.8, "PBEsol": 559.7, "LDA": 568.0, "HSE06": 636.8}], "agreement": {"margin": 2.0, "all methods": {"on_each_member's_sign": {"agree": 3, "disagree": 0}, "on_each_pair's_order": {"agree": 3, "disagree": 0}}, "PBEsol against r²SCAN+rVV10": {"on_each_member's_sign": {"agree": 3, "disagree": 0}, "on_each_pair's_order": {"agree": 3, "disagree": 0}, "mean_difference": -23.6, "mean_absolute_difference_as_percent_of_the_mean_size": 5.7, "mean_absolute_difference_in_changes_between_members_as_percent_of_their_mean_size": 3.9}, "LDA against r²SCAN+rVV10": {"on_each_member's_sign": {"agree": 3, "disagree": 0}, "on_each_pair's_order": {"agree": 3, "disagree": 0}, "mean_difference": -26.8, "mean_absolute_difference_as_percent_of_the_mean_size": 6.5, "mean_absolute_difference_in_changes_between_members_as_percent_of_their_mean_size": 7.5}, "HSE06 against r²SCAN+rVV10": {"on_each_member's_sign": {"agree": 3, "disagree": 0}, "on_each_pair's_order": {"agree": 3, "disagree": 0}, "mean_difference": 54.7, "mean_absolute_difference_as_percent_of_the_mean_size": 13.2, "mean_absolute_difference_in_changes_between_members_as_percent_of_their_mean_size": 0.1}, "r²SCAN against r²SCAN+rVV10": {"on_each_member's_sign": {"agree": 2, "disagree": 0}, "on_each_pair's_order": {"agree": 1, "disagree": 0}, "mean_difference": 53.8, "mean_absolute_difference_as_percent_of_the_mean_size": 11.1, "mean_absolute_difference_in_changes_between_members_as_percent_of_their_mean_size": 0.8}}}, {"quantity": "the wurtzite phase's gap, in eV", "methods_and_checks": ["DFT, from structures that the learned potential PET-MAD proposed. Each semilocal functional has its own relaxations, and any other method is a single point on those of r²SCAN+rVV10. The gap counts a defect's level. The nearest checks against measurements follow. The HSE06 gap, against AlScN, AlBN, AlYN and ZnMgO films: 12% off on 13 values (mark 10%); the changes are 39% off; 7 of 8 go the right way. This missed our marks."], "members": [{"member": "Mg", "r²SCAN+rVV10": 1.56, "r²SCAN": 1.57, "PBEsol": 1.28, "LDA": 1.23, "HSE06": 2.38}, {"member": "Ca", "r²SCAN+rVV10": 1.57, "r²SCAN": 1.59, "PBEsol": 1.22, "LDA": 1.25, "HSE06": 2.35}, {"member": "Zn", "r²SCAN+rVV10": 1.08, "r²SCAN": 1.11, "PBEsol": 0.86, "LDA": 0.8, "HSE06": 1.91}], "agreement": {"margin": 0.03, "all methods": {"on_each_member's_sign": {"agree": 3, "disagree": 0}, "on_each_pair's_order": {"agree": 2, "disagree": 0, "too_close_to_tell": 1}}, "r²SCAN against r²SCAN+rVV10": {"on_each_member's_sign": {"agree": 3, "disagree": 0}, "on_each_pair's_order": {"agree": 2, "disagree": 0, "too_close_to_tell": 1}, "mean_difference": 0.02, "mean_absolute_difference_as_percent_of_the_mean_size": 1.4, "mean_absolute_difference_in_changes_between_members_as_percent_of_their_mean_size": 4.1}, "PBEsol against r²SCAN+rVV10": {"on_each_member's_sign": {"agree": 3, "disagree": 0}, "on_each_pair's_order": {"agree": 2, "disagree": 0, "too_close_to_tell": 1}, "mean_difference": -0.283, "mean_absolute_difference_as_percent_of_the_mean_size": 20.2, "mean_absolute_difference_in_changes_between_members_as_percent_of_their_mean_size": 26.5}, "LDA against r²SCAN+rVV10": {"on_each_member's_sign": {"agree": 3, "disagree": 0}, "on_each_pair's_order": {"agree": 2, "disagree": 0, "too_close_to_tell": 1}, "mean_difference": -0.31, "mean_absolute_difference_as_percent_of_the_mean_size": 22.1, "mean_absolute_difference_in_changes_between_members_as_percent_of_their_mean_size": 10.2}, "HSE06 against r²SCAN+rVV10": {"on_each_member's_sign": {"agree": 3, "disagree": 0}, "on_each_pair's_order": {"agree": 2, "disagree": 0, "too_close_to_tell": 1}, "mean_difference": 0.81, "mean_absolute_difference_as_percent_of_the_mean_size": 57.7, "mean_absolute_difference_in_changes_between_members_as_percent_of_their_mean_size": 10.2}}}, {"quantity": "the barrier to uniform reversal by the layered hexagonal structure, in meV per formula unit", "methods_and_checks": ["DFT, from structures that the learned potential PET-MAD proposed. Each semilocal functional has its own relaxations, and any other method is a single point on those of r²SCAN+rVV10. A barrier is its top over the starting state, so it leaves out the larger climb from any lower structure on the way. Barriers have no measured values. The nearest checks against measurements follow, for r²SCAN+rVV10. The steepest slope of a uniform reversal's energy against its polarisation, in stress-free cells, against alloy films' coercive fields: 4.0 times as large on 9 values (mark 50%). This missed our marks. In clamped AlScN it's 6 times. Films switch by nuclei and moving walls. That slope's relative changes, against those of coercive fields: the changes are 39% off; 12 of 14 go the right way. This met our marks."], "members": [{"member": "Mg", "r²SCAN+rVV10": 206.4, "r²SCAN": 218.0, "PBEsol": 190.6, "LDA": 189.5, "HSE06": 215.5}, {"member": "Ca", "r²SCAN+rVV10": 211.9, "r²SCAN": 225.9, "PBEsol": 190.5, "LDA": 182.9, "HSE06": 230.4}, {"member": "Zn", "r²SCAN+rVV10": 277.0, "r²SCAN": 285.2, "PBEsol": 259.3, "LDA": 266.6, "HSE06": 280.4}], "agreement": {"margin": 2.0, "all methods": {"on_each_member's_sign": {"agree": 3, "disagree": 0}, "on_each_pair's_order": {"agree": 2, "disagree": 1}}, "r²SCAN against r²SCAN+rVV10": {"on_each_member's_sign": {"agree": 3, "disagree": 0}, "on_each_pair's_order": {"agree": 3, "disagree": 0}, "mean_difference": 11.3, "mean_absolute_difference_as_percent_of_the_mean_size": 4.9, "mean_absolute_difference_in_changes_between_members_as_percent_of_their_mean_size": 8.2}, "PBEsol against r²SCAN+rVV10": {"on_each_member's_sign": {"agree": 3, "disagree": 0}, "on_each_pair's_order": {"agree": 2, "disagree": 0, "too_close_to_tell": 1}, "mean_difference": -18.3, "mean_absolute_difference_as_percent_of_the_mean_size": 7.9, "mean_absolute_difference_in_changes_between_members_as_percent_of_their_mean_size": 7.9}, "LDA against r²SCAN+rVV10": {"on_each_member's_sign": {"agree": 3, "disagree": 0}, "on_each_pair's_order": {"agree": 2, "disagree": 1}, "mean_difference": -18.8, "mean_absolute_difference_as_percent_of_the_mean_size": 8.1, "mean_absolute_difference_in_changes_between_members_as_percent_of_their_mean_size": 26.3}, "HSE06 against r²SCAN+rVV10": {"on_each_member's_sign": {"agree": 3, "disagree": 0}, "on_each_pair's_order": {"agree": 3, "disagree": 0}, "mean_difference": 10.3, "mean_absolute_difference_as_percent_of_the_mean_size": 4.5, "mean_absolute_difference_in_changes_between_members_as_percent_of_their_mean_size": 21.4}}}, {"quantity": "the barrier on the lowest free path found, in meV per formula unit", "methods_and_checks": ["DFT, from structures that the learned potential PET-MAD proposed. Each semilocal functional has its own relaxations, and any other method is a single point on those of r²SCAN+rVV10. A barrier is its top over the starting state, so it leaves out the larger climb from any lower structure on the way. On a free path the rows of atoms needn't reverse in step, so its barrier depends on the cell's size. The main method is r²SCAN+rVV10. The other methods have only the saddle that is highest in the main one. Barriers have no measured values. The nearest checks against measurements follow, for r²SCAN+rVV10. The steepest slope of a uniform reversal's energy against its polarisation, in stress-free cells, against alloy films' coercive fields: 4.0 times as large on 9 values (mark 50%). This missed our marks. In clamped AlScN it's 6 times. Films switch by nuclei and moving walls. That slope's relative changes, against those of coercive fields: the changes are 39% off; 12 of 14 go the right way. This met our marks."], "members": [{"member": "Mg", "r²SCAN+rVV10": 78.7, "r²SCAN": 74.2, "PBEsol": 73.5, "LDA": 78.2, "HSE06": 71.1}, {"member": "Ca", "r²SCAN+rVV10": 53.6, "r²SCAN": 49.6, "PBEsol": 49.9, "LDA": 52.8, "HSE06": 47.2}, {"member": "Zn", "note": "Its own record lists a doubt. In LDA no saddle was found near the free path's top, so it has no value there.", "r²SCAN+rVV10": 86.8, "r²SCAN": 81.1, "PBEsol": 80.8, "HSE06": 76.5}], "agreement": {"margin": 2.0, "all methods": {"on_each_member's_sign": {"agree": 3, "disagree": 0}, "on_each_pair's_order": {"agree": 3, "disagree": 0}}, "r²SCAN against r²SCAN+rVV10": {"on_each_member's_sign": {"agree": 3, "disagree": 0}, "on_each_pair's_order": {"agree": 3, "disagree": 0}, "mean_difference": -4.73, "mean_absolute_difference_as_percent_of_the_mean_size": 6.5, "mean_absolute_difference_in_changes_between_members_as_percent_of_their_mean_size": 5.1}, "PBEsol against r²SCAN+rVV10": {"on_each_member's_sign": {"agree": 3, "disagree": 0}, "on_each_pair's_order": {"agree": 3, "disagree": 0}, "mean_difference": -4.97, "mean_absolute_difference_as_percent_of_the_mean_size": 6.8, "mean_absolute_difference_in_changes_between_members_as_percent_of_their_mean_size": 6.9}, "HSE06 against r²SCAN+rVV10": {"on_each_member's_sign": {"agree": 3, "disagree": 0}, "on_each_pair's_order": {"agree": 3, "disagree": 0}, "mean_difference": -8.1, "mean_absolute_difference_as_percent_of_the_mean_size": 11.1, "mean_absolute_difference_in_changes_between_members_as_percent_of_their_mean_size": 11.7}, "LDA against r²SCAN+rVV10": {"on_each_member's_sign": {"agree": 2, "disagree": 0}, "on_each_pair's_order": {"agree": 1, "disagree": 0}, "mean_difference": -0.65, "mean_absolute_difference_as_percent_of_the_mean_size": 1.0, "mean_absolute_difference_in_changes_between_members_as_percent_of_their_mean_size": 1.2}}}, {"quantity": "the polarisation that reverses by the layered hexagonal structure, in μC/cm²", "methods_and_checks": ["DFT, from structures that the learned potential PET-MAD proposed. Each semilocal functional has its own relaxations, and any other method is a single point on those of r²SCAN+rVV10. The nearest checks against measurements follow, for r²SCAN+rVV10. The polarisation, against the remanent one of AlScN, AlBN, AlYN, AlGdN, GaScN and ZnMgO films: 7% off on 15 values (mark 10%); the changes are 37% off; 6 of 6 go the right way. This met our marks."], "members": [{"member": "Mg", "r²SCAN+rVV10": 125.1, "r²SCAN": 124.8, "PBEsol": 124.8, "LDA": 127.0}, {"member": "Ca", "r²SCAN+rVV10": 116.9, "r²SCAN": 116.3, "PBEsol": 116.5, "LDA": 118.6}, {"member": "Zn", "r²SCAN+rVV10": 128.6, "r²SCAN": 128.1, "PBEsol": 128.5, "LDA": 131.0}], "agreement": {"margin": 0.3, "all methods": {"on_each_member's_sign": {"agree": 3, "disagree": 0}, "on_each_pair's_order": {"agree": 3, "disagree": 0}}, "r²SCAN against r²SCAN+rVV10": {"on_each_member's_sign": {"agree": 3, "disagree": 0}, "on_each_pair's_order": {"agree": 3, "disagree": 0}, "mean_difference": -0.467, "mean_absolute_difference_as_percent_of_the_mean_size": 0.4, "mean_absolute_difference_in_changes_between_members_as_percent_of_their_mean_size": 2.6}, "PBEsol against r²SCAN+rVV10": {"on_each_member's_sign": {"agree": 3, "disagree": 0}, "on_each_pair's_order": {"agree": 3, "disagree": 0}, "mean_difference": -0.267, "mean_absolute_difference_as_percent_of_the_mean_size": 0.2, "mean_absolute_difference_in_changes_between_members_as_percent_of_their_mean_size": 2.6}, "LDA against r²SCAN+rVV10": {"on_each_member's_sign": {"agree": 3, "disagree": 0}, "on_each_pair's_order": {"agree": 3, "disagree": 0}, "mean_difference": 2.0, "mean_absolute_difference_as_percent_of_the_mean_size": 1.6, "mean_absolute_difference_in_changes_between_members_as_percent_of_their_mean_size": 6.0}}}]}